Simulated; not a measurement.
{"formula": "Ga3AsTeSe2", "space_group": "Cm", "property": "Raman spectrum", "method": {"name": "harmonic modes at Γ, from force constants by displacements in r²SCAN+rVV10, and Born charges and Raman tensors by perturbation theory in r²SCAN, with Placzek's formula for a powder's areas at 532 nm and 300 K, off resonance", "program": "The DFT code, with our own scripts for the modes, their symmetries and their areas", "known_error": "In our tests on 40 insulators, half of 110 measured Raman lines were met within 1.4%, and nine in ten within 7%."}, "notes": ["Strongest means of largest area. Widths aren't calculated, and a narrow line may stand taller.", "Only a few kinds of bond are examined in naming a mode's motion, so it may also stretch others.", "Stability away from Γ wasn't calculated.", "The values leave out spin–orbit coupling."], "caution": "Some of these results are doubtful; see the notes after them.", "values": {"lines_allowed_by_symmetry": 18, "strongest_line_cm-1": null, "strongest_line_percent_of_area": null, "strongest_line_efficiency_1e-9_per_cm_per_sr": null, "total_efficiency_1e-9_per_cm_per_sr": null, "lines": [{"frequency_cm-1": 44, "symmetry": "A″", "area_percent_of_strongest": null, "kinetic_energy_and_motion": "Se 66%, Ga 20%"}, {"frequency_cm-1": 54, "symmetry": "A′", "area_percent_of_strongest": null, "kinetic_energy_and_motion": "Ga 37%, Se 27%, Te 26%"}, {"frequency_cm-1": 62, "symmetry": "A″", "area_percent_of_strongest": null, "kinetic_energy_and_motion": "Te 35%, Ga 31%, Se 30%"}, {"frequency_cm-1": 77, "symmetry": "A″", "area_percent_of_strongest": null, "kinetic_energy_and_motion": "Ga 57%, Se 24%, As 18%"}, {"frequency_cm-1": 85, "symmetry": "A′", "area_percent_of_strongest": null, "kinetic_energy_and_motion": "Ga 42%, Se 28%, Te 24%"}, {"frequency_cm-1": 113, "symmetry": "A′", "area_percent_of_strongest": null, "kinetic_energy_and_motion": "Se 53%, Ga 32%"}, {"frequency_cm-1": 141, "symmetry": "A′", "area_percent_of_strongest": null, "kinetic_energy_and_motion": "Se 39%, Te 32%, Ga 28%"}, {"frequency_cm-1": 171, "symmetry": "A′", "area_percent_of_strongest": null, "kinetic_energy_and_motion": "Te 38%, Se 25%, As 21%"}, {"frequency_cm-1": 181, "symmetry": "A″", "area_percent_of_strongest": null, "kinetic_energy_and_motion": "Ga 62%, Te 37%"}, {"frequency_cm-1": 185, "symmetry": "A′", "area_percent_of_strongest": null, "kinetic_energy_and_motion": "Se 38%, Ga 30%, As 17%"}, {"frequency_cm-1": 197, "symmetry": "A″", "area_percent_of_strongest": null, "kinetic_energy_and_motion": "Se 51%, Ga 47%; stretches Ga–Se"}, {"frequency_cm-1": 203, "symmetry": "A′", "area_percent_of_strongest": null, "kinetic_energy_and_motion": "Ga 60%, Se 39%; stretches Ga–Se"}, {"frequency_cm-1": 229, "symmetry": "A′", "area_percent_of_strongest": null, "kinetic_energy_and_motion": "Ga 63%, Se 24%; stretches Ga–Se"}, {"frequency_cm-1": 239, "symmetry": "A′", "area_percent_of_strongest": null, "kinetic_energy_and_motion": "Ga 47%, As 41%; stretches Ga–As"}, {"frequency_cm-1": 247, "symmetry": "A″", "area_percent_of_strongest": null, "kinetic_energy_and_motion": "As 54%, Ga 46%; stretches Ga–As"}, {"frequency_cm-1": 253, "symmetry": "A′", "area_percent_of_strongest": null, "kinetic_energy_and_motion": "Ga 48%, As 47%; stretches Ga–As"}, {"frequency_cm-1": 279, "symmetry": "A′", "area_percent_of_strongest": null, "kinetic_energy_and_motion": "Ga 58%, Se 33%; stretches Ga–Se"}, {"frequency_cm-1": 289, "symmetry": "A′", "area_percent_of_strongest": null, "kinetic_energy_and_motion": "Ga 66%, Se 28%; stretches Ga–Se"}], "optical_modes_by_where_symmetry_allows_them": {"Raman and infrared": "12A′ + 6A″"}, "mean_electronic_permittivity": 8.96}, "structure": {"cell": {"a": 13.237, "b": 3.976, "c": 6.844, "beta": 98.49}, "sites": [["Ga", "2a", 0, 0, 0], ["Ga", "2a", 0.2351, 0, 0.7787], ["Ga", "2a", 0.4878, 0, 0.5057], ["As", "2a", 0.4241, 0, 0.8233], ["Te", "2a", 0.6863, 0, 0.53], ["Se", "2a", 0.1786, 0, 0.0853], ["Se", "2a", 0.9208, 0, 0.3093]], "relaxed_in": "r²SCAN+rVV10", "starting_structure": "a calculated one, made by putting other elements into a structure from the Materials Project or the Crystallography Open Database and relaxing it with the learned potential PET-OMat"}, "ground_state": {"method": "r²SCAN+rVV10", "program": "dft", "energy_above_hull_meV_per_atom": 27, "magnetic_order": "none"}, "notes_on_the_results": {"notes": ["In r²SCAN+rVV10 the least direct gap is only 0.45 eV, under our limit of 0.7 eV, below which a response of third order depends strongly on the gap, and may not be converged. So the lines' areas are unsettled, and nothing that rests on them counts as a value.", "Its lines under 50 cm⁻¹ aren't counted among the strongest, in the shares or in the efficiencies. They lie close to the laser's own line, and their areas go nearly as the inverse square of an unsure frequency. As calculated, and in percent of the strongest line above 50 cm⁻¹, the area is 18 at 44 cm⁻¹.", "By the unsettled areas, the line of largest area above 50 cm⁻¹, at 141 cm⁻¹ and of symmetry A′, has an efficiency of 5989 × 10⁻⁹ per cm and steradian, and 33% of the area of all the transverse lines above 50 cm⁻¹. Together, they have 17948 × 10⁻⁹ per cm and steradian.", "The line at 113 cm⁻¹ is 69% as strong as the strongest, so the calculation's error could make them change places.", "In the vibration at 141 cm⁻¹, with the largest move of an atom taken as 0.1 Å, the first-order changes of length include −0.01 to +0.02 Å for Ga–Se (2.33 to 2.50 Å long, and changing most at 2.35), +0.02 to +0.06 Å for Ga–As (2.44 to 2.48 Å long, and changing most at 2.48) and +0.03 Å for Ga–Te (2.61 to 2.63 Å long).", "For the three strongest lines above 50 cm⁻¹ by the unsettled areas, the sites with at least 15% of the kinetic energy are: Se1 (36%), Te (32%) and Ga2 (25%) in the A′ line at 141 cm⁻¹; Se2 (52%) and Ga1 (15%) in the A′ line at 113 cm⁻¹; Te (35%), Se1 (28%) and Ga2 (23%) in the A″ line at 62 cm⁻¹. An element's sites are numbered in the structure's order.", "With a least direct gap of only 0.45 eV in r²SCAN+rVV10, the Raman strengths are rough, and in our test a gap of 1.2 eV gave ZnO the wrong strongest line. They grow fast as a gap narrows, so any error in the gap shows in them, and a laser of 2.33 eV that is near the real gap, or above it, gives other strengths, by resonance.", "Polar modes are given at their transverse frequencies, with only the Raman area that is scattered within about 15 cm⁻¹ of those. Their longitudinal and oblique waves scatter at other frequencies, up to 297 cm⁻¹, and are left out of the lines, the total and the shares.", "The remaining notes are on the crystal's structure and ground state.", "In r²SCAN+rVV10, a gap as narrow as this crystal's is often half the real one, or less."]}, "run_times": {"this_property": ["r²SCAN+rVV10 finite-difference Γ-point phonons with their ground state (7 atoms, 240 k-points): 11 s on one H100 GPU.", "r²SCAN DFPT permittivity and Born charges with their ground state (7 atoms, 240 k-points, further k-points of its own for the field's response): 51 s on 16 vCPUs (AMD EPYC).", "r²SCAN DFPT Raman tensors and χ⁽²⁾ with their ground state (7 atoms, 144 k-points, 726-point k-mesh for the density and further k-points of its own for the field's response): 29 min on 16 vCPUs (Intel Xeon).", "Together these used 8.0 vCPU-hours and 11 s of an H100."]}}